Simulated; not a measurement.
{"material": "amorphous As₃₉Te₆₁", "nominal_atomic_percent": {"As": 39.0, "Te": 61.0}, "how_its_cells_were_made": "A learned potential (a NEP) cooled 6 melts of about 100 atoms (starting temperature 1200 K) at 0.7 K/ps, under 0.3 GPa, and another, PET-MAD, annealed them. VASP, in r²SCAN+rVV10 without spin, then relaxed each glass's atoms and volume at 0 K. The melts were cooled under a load, which was chosen to bring six trial glasses near their measured densities. So fast a quench leaves more disorder than a real glass has, and the composition may really crystallise or unmix.", "cell": "Number 6 of 6. One cell's values scatter about the glass's.", "atoms_in_the_cell": {"As": 40, "Te": 62}, "structure": {"method": "A learned potential's quench, last relaxed in r²SCAN+rVV10 by our DFT code.", "cubic_cell_side_angstrom": 14.837, "positions_angstrom": {"As": [[13.5, 13.08, 6.98], [11.24, 6.03, 13.56], [7.74, 2.6, 9.09], [11.54, 12.04, 8.21], [6.32, 14.74, 1.39], [3.73, 7.65, 8.21], [0.77, 5.51, 4.45], [4.73, 14.42, 7.01], [3.51, 6.4, 11.77], [11.67, 6.79, 1.03], [0.42, 9.51, 8.22], [10.1, 8.67, 1.23], [9.58, 3.15, 10.66], [13.86, 10.95, 5.75], [1.88, 8.19, 6.72], [1.81, 7.16, 13.47], [2.32, 11.42, 5.13], [6.82, 8.41, 6.95], [2.52, 6.07, 0.74], [1.1, 14.54, 12.32], [10.18, 5.19, 2.11], [11.13, 9.18, 3.5], [5.02, 9.76, 8.08], [0.21, 12.83, 8.89], [13.5, 13.72, 0.04], [1.44, 2.12, 4.17], [7.96, 6.3, 2.41], [2.65, 0.03, 0.91], [14.22, 3.43, 4.47], [9.42, 10.64, 12.96], [7.97, 4.41, 5.61], [5.51, 9.42, 10.5], [11.76, 10.02, 6.63], [6.35, 1.53, 10.89], [2.92, 13.63, 4.19], [9.64, 2.07, 2.78], [5.19, 6.58, 6.47], [3.74, 3.38, 7.2], [14.65, 0.98, 14.06], [8.49, 6.76, 4.83]], "Te": [[5.52, 8.73, 14.1], [1.03, 5.73, 7.05], [2.55, 12.03, 7.71], [13.06, 3.67, 8.74], [8.0, 4.61, 12.22], [4.39, 1.5, 2.22], [8.2, 0.21, 12.26], [11.08, 6.61, 4.51], [3.38, 2.59, 9.77], [5.76, 5.8, 0.09], [9.77, 3.91, 14.4], [2.11, 3.6, 14.68], [0.2, 8.24, 3.34], [3.68, 12.61, 1.89], [6.25, 4.85, 9.46], [1.46, 9.02, 10.75], [8.46, 8.24, 13.21], [13.41, 3.29, 1.95], [7.82, 7.23, 9.12], [0.49, 12.31, 13.59], [14.43, 0.41, 9.6], [11.43, 13.94, 13.23], [8.22, 14.75, 3.27], [0.16, 10.68, 1.93], [6.8, 4.08, 3.25], [4.94, 14.44, 9.69], [8.95, 10.29, 8.86], [12.87, 11.23, 10.34], [10.65, 13.52, 5.47], [7.98, 12.05, 0.14], [12.06, 0.95, 2.66], [11.46, 10.57, 14.82], [10.57, 4.79, 8.77], [7.22, 11.44, 10.78], [9.0, 10.66, 4.16], [12.86, 1.21, 7.36], [0.45, 14.51, 3.77], [7.18, 10.17, 2.17], [13.58, 4.78, 13.13], [3.45, 11.0, 11.1], [13.06, 8.04, 7.75], [1.77, 4.91, 10.48], [12.49, 1.78, 12.79], [7.01, 1.68, 14.45], [2.73, 9.23, 14.81], [12.92, 11.85, 3.39], [10.95, 9.27, 10.9], [5.77, 1.91, 6.34], [4.36, 4.2, 13.14], [4.3, 7.43, 4.15], [9.87, 14.43, 9.7], [3.5, 0.29, 13.23], [5.55, 11.68, 13.6], [1.67, 1.84, 6.77], [4.81, 10.68, 4.82], [3.27, 4.79, 3.79], [8.82, 14.73, 7.18], [14.76, 6.47, 1.21], [13.8, 6.61, 10.97], [6.69, 12.78, 6.3], [10.12, 2.92, 5.22], [12.97, 8.66, 12.98]]}}, "density": {"method": "The volume that VASP's r²SCAN+rVV10 gave after the learned potential's quench.", "known_error": "It was about 4% under the measured density in 32 chalcogenide glasses and films.", "g_per_cm3": 5.55}, "thermal_conductivity": {"method": "Calculated by the harmonic theory of Allen and Feldman, in r²SCAN+rVV10 without spin, by our plane-wave PAW DFT code. That relaxed the cell's atoms again at its volume, to 0.003 eV/Å, and found its force constants by perturbation theory, at 300 eV and Γ. They were interpolated to 4×4×4 wavevectors. The long-ranged forces of the Born charges are left out in this cell, where the filled and empty levels at that k-point, which may be a defect's, lie within 0.5 eV, and the levels there are smeared by 0.05 eV. A mode's diffusivity sums its couplings to the others by the heat flux, and we gave that sum's delta function a Gaussian's standard deviation of 0.29 meV, which is four spacings of the lower half of the modes. The modes have Bose–Einstein statistics, and the structure is frozen at every temperature. Anharmonicity, the long free paths of sound waves, any electrons' heat and a film's interfaces are left out.", "known_error": "It usually reads low, and it failed its check on changes. For about 35 chalcogenide glasses and films at room temperature, it gave a median of about 0.75 of the measured value, and 0.6 to 1.15 for eight in ten. Most bulk selenides read about 0.7, as did Ge₂Sb₂Te₅, the best-measured film, while one laboratory's films and two Te-rich glasses mostly read high. It followed the changes among bulk Ge–Ga–Se glasses, but among like tellurides it did worse than assuming none. Other temperatures are unchecked, and many such glasses soften or crystallise below 600 K.", "at_300_k_w_per_m_k": 0.137, "along_x_y_and_z_at_300_k_w_per_m_k": [0.149, 0.127, 0.135], "by_temperature_w_per_m_k": {"100 K": 0.129, "150 K": 0.134, "200 K": 0.136, "250 K": 0.137, "300 K": 0.137, "400 K": 0.138, "500 K": 0.138, "600 K": 0.138}}, "run_times": ["r²SCAN+rVV10 relaxation, perturbation theory and Allen–Feldman sums in our DFT code (102 atoms): 2,889 s on 16 vCPUs (AMD EPYC)."]}